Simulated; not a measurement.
{"formula": "LiCaSb", "space_group": "Pnma", "property": "lattice thermal conductivity", "of": {"temperature_K": 600}, "method": {"name": "the phonons' Boltzmann equation with three-phonon, four-phonon and isotope scattering, and wave-like tunnelling between branches, on forces from r²SCAN", "program": "The DFT code, phono3py 4.13 and FourPhonon 1.3, with our own scripts for the force constants", "known_error": "In our test of r²SCAN near 300 K on 7 crystals with such strongly damped phonons, it was typically a factor of 1.4 from the measured value, and mostly too low."}, "notes": ["The crystal is taken as perfectly ordered, and any mixing of its elements on one kind of site, as in a solid solution, would usually lower the conductivity, and greatly if their masses differ widely.", "The conductivity is a mean over directions, for the perfect lattice as it is at 0 K, whether or not that survives to this temperature.", "The force constants were fitted to the forces in 118 randomly displaced supercells, with Born charges found by perturbation theory with r²SCAN.", "The strongest bonds set the cubic forces' share, which says little of a loosely held atom.", "The carriers' medians are weighted by the heat that each mode carries, and that of the free path needn't be the product of the other two. These medians follow whichever modes still carry the heat, so more scattering can raise them.", "Branches are counted from the lowest at each wavevector.", "The phonons' mesh has 637 wavevectors, and a listed mode's share of the heat is that of all its equivalent wavevectors together. The modes nearest Γ also stand for the longer waves that the mesh misses, so their shares, and those of the lowest frequencies, depend on the mesh.", "Tunnelling between branches is in the conductivity, and is left out of the shares of the heat and of the medians.", "Wavevectors q are in the reciprocal axes of the conventional cell.", "The values leave out spin–orbit coupling.", "The remaining notes are on the crystal's structure and ground state.", "With spin–orbit coupling a gap in r²SCAN is usually too narrow, so it needn't be nearer the real one than the gap without."], "caution": "Some of these results are doubtful; see the notes after them.", "values": {"conductivity_W_per_m_K": 1.8, "conductivity_by_axis_W_per_m_K": {"a": 2.0, "b": 2.0, "c": 1.4}, "isotopically_pure_conductivity_W_per_m_K": 1.8, "conductivity_in_100_nm_grains_W_per_m_K": 1.4, "conductivity_by_axis_within_one_100_nm_grain_W_per_m_K": {"a": 1.5, "b": 1.6, "c": 1.2}, "frequency_below_which_heat_is_carried_in_100_nm_grains_cm-1": {"50%": 58, "90%": 107}, "percent_of_heat_by_the_lowest_three_branches_in_100_nm_grains": 65, "lattice_thermal_diffusivity_mm2_per_s": 1.1, "isochoric_heat_capacity_MJ_per_m3_K": 1.65, "heat_carriers": {"median_free_path_nm": 15, "median_speed_km_per_s": 2.4, "median_lifetime_ps": 6.0, "percent_of_heat_capacity_that_carries_half_the_heat": 1.2}, "frequency_below_which_heat_is_carried_cm-1": {"50%": 50, "90%": 101}, "percent_of_heat_by_frequency_cm-1": {"0 to 40": 39, "40 to 60": 22, "60 to 80": 16, "80 to 100": 13, "100 to 120": 5, "120 to 140": 1, "over 140": 5}, "percent_of_heat_by_branch": {"1": 25, "2": 20, "3": 28, "4": 4, "5": 3, "6": 3, "7 to 36": 18}, "modes_that_carry_the_most_heat": [{"branch": 3, "at": "q = (1/7, 0, 0)", "equivalent_wavevectors": 2, "frequency_cm-1": 29, "speed_km_per_s": 4.5, "lifetime_ps": 55, "percent_of_heat": 5.9}, {"branch": 3, "at": "q = (0, 1/13, 0)", "equivalent_wavevectors": 2, "frequency_cm-1": 26, "speed_km_per_s": 4.6, "lifetime_ps": 31, "percent_of_heat": 3.0}, {"branch": 2, "at": "q = (1/7, 1/13, 1/7)", "equivalent_wavevectors": 8, "frequency_cm-1": 30, "speed_km_per_s": 2.8, "lifetime_ps": 22, "percent_of_heat": 2.6}, {"branch": 1, "at": "q = (1/7, 1/13, 0)", "equivalent_wavevectors": 4, "frequency_cm-1": 24, "speed_km_per_s": 2.7, "lifetime_ps": 42, "percent_of_heat": 2.6}, {"branch": 3, "at": "q = (0, 1/13, 1/7)", "equivalent_wavevectors": 4, "frequency_cm-1": 38, "speed_km_per_s": 4.6, "lifetime_ps": 12, "percent_of_heat": 2.1}, {"branch": 3, "at": "q = (1/7, 0, 1/7)", "equivalent_wavevectors": 4, "frequency_cm-1": 35, "speed_km_per_s": 3.9, "lifetime_ps": 15, "percent_of_heat": 2.0}, {"branch": 3, "at": "q = (1/7, 1/13, 1/7)", "equivalent_wavevectors": 8, "frequency_cm-1": 46, "speed_km_per_s": 4.2, "lifetime_ps": 7.0, "percent_of_heat": 1.9}, {"branch": 3, "at": "q = (0, 0, 1/7)", "equivalent_wavevectors": 2, "frequency_cm-1": 21, "speed_km_per_s": 3.6, "lifetime_ps": 29, "percent_of_heat": 1.7}], "heat_capacity_weighted_anharmonic_linewidth_percent_of_frequency": 4.4, "that_linewidth_without_four_phonon_scattering_percent": 2.8, "cubic_forces_at_classical_thermal_displacements_percent_of_harmonic": 27, "four_phonon_percent_of_heat_carrying_phonons_scattering": 14, "tunnelling_percent_of_conductivity": 8}, "structure": {"cell": {"a": 7.657, "b": 4.626, "c": 8.321}, "sites": [["Li", "4c", 0.1507, 0.25, 0.0721], ["Ca", "4c", 0.0106, 0.25, 0.7023], ["Sb", "4c", 0.2685, 0.25, 0.4002]], "relaxed_in": "r²SCAN", "starting_structure": "a calculated one from the Materials Project"}, "ground_state": {"method": "r²SCAN", "program": "dft", "energy_above_hull_meV_per_atom": 0, "magnetic_order": "none"}, "notes_on_the_results": {"notes": ["The conductivity would be 17% higher without four-phonon scattering, and unchanged in the relaxation-time approximation.", "Our own correction for the longest sound waves, which phono3py's mesh samples poorly, gives 11% of the conductivity.", "The grains' walls are taken to scatter every phonon. The conductivity in grains includes 0.14 W/(m K) of tunnelling, which was calculated again with the walls' scattering added to the modes' widths. The values by axis within one grain include tunnelling.", "Tunnelling isn't calculated again for the mean values without four-phonon scattering and with one isotope of each element, but is held at 0.14 W/(m K).", "By the fitted force constants, the lowest optical mode at Γ is 67 cm⁻¹, moving the atoms mostly along c, with 83% of its kinetic energy on Sb and 14% on Ca; and the lowest mode of the waves that double the cell, at q = (0, 0, 1/2), is 48 cm⁻¹, moving the atoms mostly along a, with 73% of its kinetic energy on Sb and 24% on Ca. A mode can be low because its atoms are heavy, so these shares needn't show which atom is held most loosely.", "At 600 K its phonons are strongly damped. Heat then also shifts their frequencies, which is left out, and can change the value by a third or more.", "A separate calculation of its harmonic spectrum, by frozen waves, found no imaginary mode at its own wavevectors.", "The remaining notes are on the crystal's structure and ground state.", "Without spin–orbit coupling, a narrow gap in r²SCAN of a compound of Sb, Te, Hg or Tl can be too wide as well as too narrow."]}, "run_times": {"this_property": ["Drawing of randomly displaced supercells: 1 s on 4 vCPUs (Intel Xeon).", "r²SCAN single point, 28 runs: from 21 s (36 atoms, 2×2×2 k-mesh) to 29 s (48 atoms, 4 k-points) on 4 vCPUs (AMD EPYC), summing to 11 min.", "r²SCAN single point, 94 runs: from 10 s (48 atoms, 2×2×2 k-mesh) to 24 s (60 atoms, 8 k-points) on 16 vCPUs (AMD EPYC), summing to 24 min.", "r²SCAN DFPT permittivity and Born charges with their ground state (12 atoms, 90 k-points, 360-point k-mesh for the density and further k-points of its own for the field's response): 5 s on one H100 GPU.", "phono3py and FourPhonon, phonon Boltzmann transport with three-phonon scattering and randomly sampled four-phonon processes, after a fit of force constants to given forces (12 atoms, 637 three-phonon q-points): 2.5 min on 16 vCPUs (Intel Xeon).", "Together these used 7.8 vCPU-hours and 5 s of an H100."]}}